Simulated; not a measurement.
{"formula": "Sc2SbP", "space_group": "P6_3/mmc", "property": "Mössbauer parameters", "of": {"nucleus": "121Sb"}, "method": {"name": "r²SCAN", "program": "dft", "known_error": "In our tests its isomer shifts missed 16 measured ones by 0.5 mm/s on average, and its quadrupole couplings missed 83 measured ones of various elements, three of them Sb's, by 10% in the median."}, "notes": ["The parameters are for atoms at rest. Velocities are for the γ ray of 37.13 keV. The coupling is eQVzz, for the ground level's tabulated quadrupole moment Q of −543 mb (Stone, IAEA, INDC(NDS)-0833, 2021).", "The isomer shift is against InSb, from the density at the nucleus by a straight line that is fitted to the measured shifts of 16 sites. In our tests that line put InSb itself at +0.47 mm/s, and not at zero. How well it ranks similar crystals hasn't been tested.", "Spin–orbit coupling is left out, which can move the gradients at and beside Sb. In our tests it moved some heavy elements' by next to nothing, and Bi's in Bi₂Se₃ by over half."], "structure": {"cell": {"a": 3.92, "c": 13.232}, "sites": [["Sc", "4f", "1/3", "2/3", 0.6095], ["Sb", "2c", "1/3", "2/3", 0.25], ["P", "2a", 0, 0, 0]], "relaxed_in": "r²SCAN", "starting_structure": "a calculated one, made by putting other elements into a structure from the Materials Project or the Crystallography Open Database and relaxing it with the learned potential PET-OMat"}, "values": {"sites": {"Sb": {"isomer_shift_mm_per_s": 1.06, "quadrupole_coupling_mm_per_s": 2.29, "Vzz_1e21_V_per_m2": -5.22, "asymmetry": 0, "Vzz_axis": "along c"}}}, "ground_state": {"method": "r²SCAN", "program": "dft", "energy_above_hull_meV_per_atom": 23, "magnetic_order": "none"}, "notes_on_the_results": {"notes": ["By Löwdin's projections, Sb's valence shell holds 1.61 s and 3.98 p electrons, of which the p orbital along the axis of Vzz holds 1.38 electrons, and the two across it 1.30 each on average. These counts move charge from anions to cations, so they compare only between sites with like neighbours, and to about 0.03 electron. In our tests an imbalance of under 0.2 electron followed the gradient poorly. In a few test crystals an s electron was worth about −19 mm/s of shift, and a p electron +1."]}, "run_times": {"this_property": ["r²SCAN single point with electric field gradients (8 atoms, 3,087 k-points): 10 s on 16 vCPUs (AMD EPYC).", "r²SCAN single point with electric field gradients (8 atoms, 1,280 k-points): 18 s on 4 vCPUs (AMD EPYC).", "r²SCAN single point (8 atoms, 676 k-points): 18 s on 4 vCPUs (AMD EPYC).", "Together these used 5.1 vCPU-minutes."]}}